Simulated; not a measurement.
{"fragment": "MoI4", "formula": "MoI4", "covered_by": "H*, 12 in the cell, or 10.7 a nm²", "face": "Mo(110)", "about": "Part of a network of reactions for the thermal atomic layer deposition of Mo on itself. The slab was cut from the crystal at rev-vdW-DF2's lattice (a = 3.149 Å), and is 6.7 Å thick, with its lowest 50% of atoms held. In rev-vdW-DF2's tests of this slab with Cl, CO and an adatom, a finer k-mesh than the energies' moved an energy of adsorption by up to 0.03 eV (1.5%), a wider cell (where the site was the same) by 0.02 eV (0.8%), and more held layers by 0.02 eV (0.9%), where the percentages are of those energies' mean size. ", "method": "Plane-wave PAW DFT in our DFT code. rev-vdW-DF2 made the structures and vibrations, from starts that learned potentials proposed, and r²SCAN+rVV10, optB88-vdW and RPBE are single points on those structures. optB88-vdW is close kin to rev-vdW-DF2, so their agreement shows little. RPBE has no dispersion, so it binds large fragments too weakly, to the slab and to each other. A star marks what is adsorbed. Energies are electronic, with no zero-point energy unless they say so. PET-MAD ran with D3 dispersion. The slab is Mo64, with its lowest 32 atoms held, in a cell of 1.12 nm² by 25 Å, with a dipole correction. Its k-mesh is 2×2 shifted for structures and 3×3 for energies, which are extrapolated from a Gaussian smearing of 0.2 eV. Each energy had a search for lower electronic states. rev-vdW-DF2's also tested for a magnet, and the other methods have spin only where it found one. In a bond or a structure the slab's atoms are marked (s) and the layer's (l), and z is from the slab's highest atom under the layer alone. Atoms count as bonded within 1.22 times the sum of their covalent radii plus 0.1 Å, and hollows of different stacking aren't told apart. Wavenumbers are with the slab held still, so by the reduced mass the stretch of a bond to one of its atoms is too low, by up to about half where that atom is much the lighter. The layer is held still too, so the stretch of a heavy atom's bond to one of its light atoms can be several times too low. The layer's copies are spectators, and whatever the equation names is added to them. Every structure has that same count, which stay whole on the slab but are arranged anew, and its energy is taken against the layer alone, as its own search arranged it, which needn't be the lowest way. What is added can squeeze the spectators into the rest of a small cell, which can cost more than on a wide face at this coverage. Only a metal atom that is added, bare or in a complex, may bond to spectators, and not if one of its ligands is their like. Any other bond to one counts as another species, and so as another step. Whether such a layer would form, or last at a process's temperature, isn't tested here.", "the_layer_alone_in_rev-vdW-DF2": {"copies_by_their_bonds": {"H to 3 Mo": 12}}, "known_errors": ["Against 9 binding energies of H, O and small molecules on Ru, Rh and Ir, derived from measurements, the mean absolute error was 0.33 eV (29% of the mean size) in rev-vdW-DF2, 0.49 (43%) in r²SCAN+rVV10, 0.33 (29%) in optB88-vdW and 0.29 (25%) in RPBE. In rev-vdW-DF2, all of them were too strong. RPBE's error is mostly that of NH₃ and two alkanes, which it binds too weakly or not at all. In rev-vdW-DF2, 7 differences between them of over 0.2 eV (0.61 on average) were 25% off, and 100% had the right sign. So rev-vdW-DF2 missed our pass mark (0.2 eV and 25%, with differences under 50% off and 85% right in sign). Trends between faces are barely tested. No measured case had a halogen, a precursor or a large ligand, or was on Mo or a compound.", "In all 26 whole reactions that were checked against tabulated enthalpies (of metal halides, carbonyls and RuO₄), all four methods put the way from the gaseous precursor to the film too far uphill, by a mean 1.6 to 1.9 eV a molecule (47% to 57% of the mean size). Their spread doesn't show this error, and how it's shared among the steps is unknown.", "That check is of clean faces. Among spectators only two values were checked, water's binding among O on Ru and CO's barrier to burning among O on Rh (with 0.44 of a layer, against the measured 0.5), and the mean absolute error was 0.18 eV (20% of the mean size) in rev-vdW-DF2, 0.33 (37%) in r²SCAN+rVV10, 0.18 (21%) in optB88-vdW and 0.27 (30%) in RPBE. These are too few for a pass.", "A lower arrangement may exist. A fragment that is no step's reactant has seldom had such a start.", "Of 161 random states and tops on covered faces, a search twice as long from another seed found one lower by over 0.1 eV for 29 (18%), by 1.12 eV at most, and only a higher one for 25. It found one for 1 of the 2 that had none.", "In 14 random cases with no spin in the narrower cells, VASP's r²SCAN+rVV10 gave the saddles' heights over their two ends within 0.008 eV of this program's on average (1.0% of their mean size), and 0.04 eV at worst."], "search": "The learned potential PET-MAD relaxed 56 starts, and then 48 changes to the lowest. The starts brought the free molecule down onto the layer or into a hole in it, so a lower form may lie behind a barrier. Some were set aside, as it broke up (31 starts). Another learned potential relaxed the lowest again. DFT relaxed 5 of the proposed structures.", "reaction": "MoI4(g) → MoI4*", "its_energy_eV": {"covered": {"rev-vdW-DF2": -5.71, "r²SCAN+rVV10": -5.86, "optB88-vdW": -5.45, "RPBE": -3.2, "range": "2.66 eV, 53% of their mean size (0.41 eV without RPBE)", "signs": "agree"}}, "in_rev-vdW-DF2": {"bonded": "Mo to 3 Mo; I to 3 Mo (×3)", "bonds_to_the_slab_Å": {"Mo1–Mo(s)": [2.61, 2.67, 2.68], "I3–Mo(s)": [2.86, 2.91, 3.16], "I4–Mo(s)": [2.87, 2.93, 3.15], "I5–Mo(s)": [2.94, 2.95, 3.17]}, "own_bonds_Å": {"Mo1–I2": 2.74, "Mo1–I3": 2.88, "Mo1–I4": 2.88, "Mo1–I5": 2.81}, "bader_charge_e": -0.84, "bader_charges_e": {"Mo1": 0.49, "I2": -0.43, "I3": -0.29, "I4": -0.3, "I5": -0.31}, "work_function_eV": {"the_layer_alone": 4.84, "with_it": 4.81}, "wavenumbers_cm-1": "27 35 49 57 72 84 93 97 103 105 109 117 146 182 216", "to_the_nearest_spectators_Å": ["Mo1–H(l) 2.95", "I3–H(l) 2.97", "I4–H(l) 3.00"], "structure_Å": "Mo1 0.00 0.00 2.07; I2 1.92 0.59 3.94; I3 -0.78 2.75 2.44; I4 -2.85 -0.27 2.45; I5 0.62 -2.69 2.55; Mo(s) -0.46 -1.67 0.02; Mo(s) -1.34 0.89 -0.06; Mo(s) 1.35 0.89 0.02; Mo(s) -2.24 3.45 0.03; Mo(s) 0.50 3.47 -0.01; Mo(s) -3.16 -1.71 -0.01; Mo(s) -4.06 0.87 0.04; Mo(s) 0.51 -4.22 0.02; Mo(s) 2.26 -1.69 0.02; H(l) 2.75 -0.01 1.00; H(l) -1.85 5.13 1.04; H(l) -1.95 -2.74 1.00"}, "notes": ["On the clean face it relaxed to MoI2* + 2 I*."], "doubts": ["Some of these results are doubtful; see the notes after them."], "notes_on_the_results": {"doubts": ["On PET-MAD 31 of 56 starts of MoI4* broke up, so it may split where it reaches the slab, as most of those starts put it in a ready hole in the layer. Its state is only the lowest that stayed whole."]}, "run_times": ["a search for a fragment's layers with the learned potential PET-MAD (90 atoms): 822 s on 16 vCPUs (AMD EPYC).", "anneals by molecular dynamics, and relaxations with a learned potential, and not DFT (76 atoms): 95 s on one shared H100.", "relaxations with a learned potential, and not DFT, 2 runs (76 to 81 atoms): 1 to 2 s each on one shared H100.", "rev-vdW-DF2 relaxation of a slab in our DFT code, 9 runs (76 to 81 atoms): 32 to 219 s each on 16 vCPUs (AMD EPYC, Intel Xeon).", "rev-vdW-DF2 single point on a slab in our DFT code, with a search for lower electronic states, 8 runs (76 to 81 atoms): 19 to 454 s each on 16 vCPUs (AMD EPYC, Intel Xeon).", "a search for a fragment's poses with the learned potential PET-MAD (69 atoms): 410 s on 16 vCPUs (AMD EPYC).", "a search for a fragment's poses among spectators with the learned potential PET-MAD (81 atoms): 705 s on 16 vCPUs (Intel Xeon).", "r²SCAN+rVV10 single point on a slab in our DFT code, with a search for lower electronic states, 4 runs (76 to 81 atoms): 155 to 466 s each on 16 vCPUs (AMD EPYC).", "optB88-vdW single point on a slab in our DFT code, with a search for lower electronic states, 4 runs (76 to 81 atoms): 36 to 512 s each on 16 vCPUs (AMD EPYC, Intel Xeon).", "RPBE single point on a slab in our DFT code, with a search for lower electronic states, 4 runs (76 to 81 atoms): 33 to 221 s each on 16 vCPUs (AMD EPYC).", "rev-vdW-DF2 force constants of an adsorbate by finite differences in our DFT code (81 atoms): 695 s on 16 vCPUs (Intel Xeon).", "rev-vdW-DF2 relaxation with a molecule's height held in our DFT code, with the learned potential PET-MAD choosing the steps, 2 runs (81 atoms): 602 to 684 s each on 16 vCPUs (AMD EPYC, Intel Xeon)."]}